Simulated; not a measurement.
{"formula": "SrAg3F6", "space_group": "Cmmm", "property": "altermagnetism and spin splitting", "method": {"name": "r²SCAN", "program": "dft", "known_error": "Its classing of a given order agreed with a second analysis for all 137 antiferromagnets in our tests, so it is as sure as the calculated order and structure."}, "notes": ["The remaining notes are on the crystal's structure and ground state.", "r²SCAN can choose the wrong magnetic order, or give one to a crystal that really has none."], "caution": "The crystal's structure or ground state is in some doubt; see the notes after the results.", "structure": {"cell": {"a": 7.473, "b": 11.511, "c": 3.917}, "sites": [["Ag", "2a", 0, 0, 0], ["Ag", "4f", 0.25, 0.25, 0.5], ["Sr", "2b", 0.5, 0, 0], ["F", "4j", 0, 0.3724, 0.5], ["F", "8p", 0.2093, 0.1212, 0]], "relaxed_in": "r²SCAN", "starting_structure": "a calculated one from the Alexandria database"}, "values": {"is_altermagnet": false, "largest_spin_moment_within_a_sphere_μB": 0.46}, "ground_state": {"method": "r²SCAN", "program": "dft", "energy_above_hull_meV_per_atom": 57, "magnetic_order": "antiferromagnetic"}, "notes_on_the_results": {"notes": ["In the calculated order, spins are opposed in all of the Ag1–Ag1 pairs at 3.92 Å. An element's sites are numbered as they come in the structure. The real crystal's pattern can be another.", "It isn't an altermagnet, since a translation takes one spin's atoms to the other's, which makes the two spins' bands the same at every k-point. None of the orders that were searched is one.", "The remaining notes are on the crystal's structure and ground state.", "Without a U, the gap in r²SCAN of a compound with moments on an open d shell can be several times too narrow."]}}